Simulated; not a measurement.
{"formula": "Ti2V2Ru", "space_group": "I4/mmm", "property": "surface energy and work function", "of": {"face": "(1 0 1)", "termination": "half a plane of Ru, with V at 0.61 Å beneath it as cut"}, "method": {"name": "r²SCAN on a slab", "program": "dft", "known_error": "In our r²SCAN tests on four faces of Fe and Ni, work functions were 0.25 to 1.0 eV too low, and Fe's mean surface energy matched measurement; other magnets' are untested."}, "notes": ["The surface stress is rough: in our test on one face of a metal, it went from 0.8 to 1.9 N/m with the mesh and the thickness.", "The moments are sizes, for each element's outermost atoms, however deep those lie. Each is within a sphere whose radius is about 0.4 of its atom's shortest bond, so a change in that bond at the face changes the value by that alone.", "The cut leaves half of one plane on each side, and a face that ends in a whole plane can have very different values.", "The cut breaks 16.3 Ti–Ru (2.64 to 2.67 Å), 16.3 Ti–V (2.72 to 2.74 Å), 16.3 V–V (2.62 to 3.08 Å), 8.2 Ru–Ru (3.08 Å), 8.2 Ti–Ti (3.08 Å) and 4.1 V–Ru (3.16 Å) bonds per nm², for the two new faces together.", "The slab is bare and stoichiometric. A learned potential (PET-OMat) chose its cut and starting positions, from which r²SCAN relaxed it. A reconstruction may have been missed, and no other thickness was tried.", "The remaining notes are on the crystal's structure and ground state.", "r²SCAN can give a metal moments that are too large, or that the real one lacks, and can choose the wrong order.", "r²SCAN's large moments on V made several metals' volumes over 5% too large in our tests."], "caution": "Some of these results are doubtful; see the notes after them.", "structure": {"cell": {"a": 3.081, "c": 15.605}, "sites": [["Ti", "4e", 0, 0, 0.4026], ["V", "4e", 0, 0, 0.2027], ["Ru", "2a", 0, 0, 0]], "relaxed_in": "r²SCAN", "starting_structure": "a calculated one from the Alexandria database", "slab": {"atoms": 40, "thickness_A": 12.1, "surface_cell": {"a": 6.16, "b": 8.1, "gamma": 100.8}}}, "values": {"surface_energy_J_per_m2": 2.51, "work_function_eV": 3.57, "tensile_surface_stress_averaged_over_directions_N_per_m": 2.1, "outer_atoms_move_out_from_slab_middle_A": {"Ru": -0.29}, "moment_within_spheres_of_topmost_atoms_μB": {"V": 2.0}, "their_moment_within_spheres_in_the_crystal_μB": {"V": 1.52}}, "ground_state": {"method": "r²SCAN", "program": "dft", "energy_above_hull_meV_per_atom": 0, "magnetic_order": "antiferromagnetic"}, "notes_on_the_results": {"notes": ["The slab was started in the crystal's magnetic order, and no other was tried, but the spins of some V atoms near a face turned over.", "Another cut of this face gives 2.56 J/m².", "The remaining notes are on the crystal's structure and ground state.", "In its magnetic order, a distortion strains the crystal by up to 0.8%, which is averaged out in the structure that is given."]}, "run_times": {"this_property": ["The learned potential PET-OMat, first guess at the structure, which DFT may not use (10 atoms): 11 s on 4 vCPUs (AMD EPYC).", "The learned potential PET-OMat, screening and relaxations of candidate slabs, 3 runs (at most 96 atoms): from 59 s (1 face) to 2.5 min (14 faces) on 16 vCPUs (AMD EPYC), summing to 4.6 min.", "r²SCAN relaxation in a fixed cell, 4 runs (spin-polarised, cell with vacuum): from 2.6 min (20 atoms, 81 k-points, 5 steps) to 7.5 min (40 atoms, 30 k-points, 9 steps) on 16 vCPUs (Intel Xeon), summing to 25 min.", "r²SCAN single point, 7 runs (spin-polarised): from 55 s (10 atoms, 1,521 k-points) to 5.9 min (40 atoms, 63 k-points, cell with vacuum) on 16 vCPUs (Intel Xeon), summing to 19 min.", "Together these used 13 vCPU-hours.", "These runs were for 4 cuts of its faces together."]}}